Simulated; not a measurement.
{"formula": "ScAgZnSn", "space_group": "Pmmm", "property": "orbital make-up of the electronic states", "method": {"name": "r²SCAN, with Löwdin's projections of the states", "program": "our DFT code", "known_error": "In our tests on 61 crystals, our DFT code and VASP agreed within 0.05 eV on a centre and 1 point on a share nine times in ten, but another choice of orbitals often changes a share by 10 to 60% of itself, and typically moves a centre by 0.1 eV, or by 0.3 for an early metal's d and 0.7 for a metal's p."}, "notes": ["Our DFT code projects the states on free atoms' orbitals, made orthogonal by Löwdin's method, and our own script averages over energy, so counts and shares are approximate.", "A shell's centre is the mean energy of the middle 80% of its filled states, over all its element's atoms, and its marks are the means around their 10% and 90% points. Its count includes its share of the bonds, so a formally empty shell has one too.", "In our tests against measurement (in arXiv:1505.05245 and arXiv:2007.11150), r²SCAN put the d states of Zn and Cd 1.6 to 3.2 eV too high.", "Energies are from the Fermi level, and states are counted down to −12 eV, or −17 for Sc 3d, Zn 3d, Sn 5s and Sn 5p. A shell may have gaps between its marks, so its centre is a mean and needn't be a level. Weight in a distant band can pull a mark far out, and the centre too.", "Densities of states are of both spins, and are converged to about 5%, except beside narrow peaks and in dips. Those at the Fermi level are averaged over about 0.1 eV, so beside a steep edge they take in its tail.", "The rest of the states lies in shells that aren't named, such as most elements' outer s, or in no orbital, as between the atoms. Most metals' empty p shells aren't projected on, so their neighbours' counts and shares take in part of that weight.", "The d shell of Sc is wide enough to take in part of the neighbours' states, so its weight in the filled states and at the Fermi level can be too high.", "These states are calculated without spin–orbit coupling, which would split Sn 5p.", "The remaining notes are on the crystal's structure and ground state.", "r²SCAN puts grey tin, the reference for Sn, about 0.1 eV per atom too far below white tin, the metal (against the real difference in Mehl et al., arXiv:2010.07168). So a metal's formation energy can be about 0.1 eV too high for each Sn atom, as our fit to measured intermetallics also finds, with a wide scatter. That changes its energy above the hull only where elemental Sn is a competing phase."], "structure": {"cell": {"a": 4.213, "b": 4.157, "c": 4.38}, "sites": [["Sc", "1a", 0, 0, 0], ["Ag", "1g", 0, 0.5, 0.5], ["Zn", "1d", 0.5, 0, 0.5], ["Sn", "1f", 0.5, 0.5, 0]], "relaxed_in": "r²SCAN", "starting_structure": "a calculated one from the Alexandria database"}, "values": {"filled_shells": {"Sc 3d": {"electrons_per_atom": 2.1, "centre_eV": -1.73, "lower_mark_eV": -5.9, "upper_mark_eV": -0.2}, "Ag 4d": {"electrons_per_atom": 9.8, "centre_eV": -5.11, "lower_mark_eV": -5.8, "upper_mark_eV": -4.0}, "Zn 3d": {"electrons_per_atom": 10.0, "centre_eV": -7.4, "lower_mark_eV": -7.5, "upper_mark_eV": -7.2}, "Sn 5s": {"electrons_per_atom": 1.6, "centre_eV": -7.58, "lower_mark_eV": -9.3, "upper_mark_eV": -3.0}, "Sn 5p": {"electrons_per_atom": 3.4, "centre_eV": -2.93, "lower_mark_eV": -6.2, "upper_mark_eV": -0.7}}, "states_at_the_fermi_level_per_eV_per_atom": 0.48, "mean_states_per_eV_per_atom_in_ranges_from_the_fermi_level": {"−1.5 to 0 eV": 0.51, "−0.3 to 0 eV": 0.48, "0 to 0.3 eV": 0.44, "0 to 1.5 eV": 0.38}, "shares_at_the_fermi_level_percent": {"Sc 3d": 55, "Sn 5p": 16, "Ag 4d": 5, "Sn 5s": 1, "the rest": 23}, "states_at_the_fermi_level_per_eV_per_atom_of_its_element": {"Sc 3d": 1.04, "Ag 4d": 0.094, "Zn 3d": 0.008, "Sn 5s": 0.019, "Sn 5p": 0.3}}, "ground_state": {"method": "r²SCAN", "program": "our DFT code", "energy_above_hull_meV_per_atom": 66, "magnetic_order": "none"}, "notes_on_the_results": {"notes": ["Within 1.5 eV of the Fermi level the density of states, per eV and atom and averaged over about 0.1 eV, is highest (0.56) at −0.95 eV. Within 1.5 eV of the Fermi level it is lowest (0.30) at +0.45 eV."]}, "run_times": {"this_property": ["Our DFT code, r²SCAN single point with density of states (4 atoms, 648 k-points, 3,840-point k-mesh for the density of states): 38 s on 4 vCPUs (AMD EPYC)."]}}